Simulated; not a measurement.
{"property": "core-level binding energies and their shifts (XPS)", "surface": "bare Mo(110)", "species": "What this step leaves on the surface.", "step": "Dissociative adsorption, on bare Mo(110): Hf(NMe₂)₄ dissociates at its bond to NMe₂", "equation": "Hf(NMe₂)₄ → Hf(NMe₂)₃* + NMe₂*", "notation": "A star marks what is bound to the surface. NMe₂ is dimethylamido.", "molecules": ["Hf(NMe₂)₄, tetrakis(dimethylamido)hafnium (TDMAH)"], "structure_from": "r²SCAN+rVV10 in our DFT code relaxed it, after a search with a learned potential. In that functional the step's energy is -3.84 eV, where a negative one is downhill. That doesn't show that the step occurs, and the product may have lower forms.", "series": ["Core levels after a step on several surfaces: Hf(NMe₂)₄ dissociates at its bond to NMe₂, changing the surface", "Core levels after a step on bare Mo(110): M(NMe₂)₄ dissociates at its bond to NMe₂, changing the central atom M", "Core levels after a step on bare Mo(110): HfL₄ dissociates at its bond to L, changing the ligand L"], "slab": "The slab was cut from the bulk crystal, with 4 atomic layers. The lowest 2 are held at the bulk's places. Here its cell has 64 Mo, Hf, 8 C, 4 N and 24 H in all, on 1.12 nm², which makes 0.89 of the added species per nm².", "definition": "A binding energy is the energy that takes one electron out of that atom's core shell, with the other electrons relaxed and the nuclei held, as in the main line of an X-ray photoelectron spectrum (XPS). It counts from the Fermi level. For a shift from a gas, the clean face's work function is added. A shift is this line less the other, so that a positive one is a higher binding energy. Its initial-state part is the change in the depth of the shell's Kohn–Sham level without a hole, and its final-state part is the rest, which is negative where the hole is better screened. Satellites, multiplets and vibrations are left out.", "method": "Plane-wave PAW DFT in VASP 6.6.1, in r²SCAN, RPBE and PBEsol, all on that one structure, with a cutoff of 450 eV, real-space projectors, Gaussian smearing of 0.15 eV, a Γ-centred 3×3 mesh, and the Coulomb kernel cut off across the vacuum. The PAW files are Mo_sv, Hf_sv_GW, C, N_GW and H. Each energy is the difference of two self-consistent total energies, with and without the hole (ΔSCF). The hole is spherical and has no spin, and the rest of the core is frozen. The runs have no spin. The electron goes to the Fermi level. Our own classical correction, for a charge and its mirror image with the calculated dipole, takes out the repulsion of the hole's periodic images. Charges are Bader's, from critic2, and count the hole's own. They're only a rough guide to a shift, since a hole makes its atom's basin swell, and the border between two atoms of one element moves easily. So a species' gain of Bader electrons overstates what the hole draws from the slab, most of all where its atom is bonded to the surface. A bond here is a distance within about 0.4 Å of the sum of two covalent radii.", "scale": "The calculation gives only differences, so each functional is made to match one measured line of each element, which no shift depends on: Hf 4f7/2 at 14.2 eV from the Fermi level in hafnium (as given by the X-Ray Data Booklet); N 1s at 405.52 eV in NH3 gas (as given by Jana and Herbert, 2023); C 1s at 290.84 eV in CH4 gas (as given by Wang and Chong, 2025); Mo 3d5/2 at 227.9 eV from the Fermi level in molybdenum (as given by the X-Ray Data Booklet).", "known_errors": "Our lab check was on faces of metals, clean and with atoms or small molecules. r²SCAN missed 19 measured shifts of the substrate's own top atoms by 0.07 eV on average, or 20% of their mean size (RPBE by 0.06 eV and PBEsol by 0.06 eV), and by 0.1 at most, and had the right sign in 15 of the 15 of 0.2 eV or more. It missed 34 binding energies by 0.20 eV on average, or 0.05% (RPBE by 0.26 eV and PBEsol by 0.27 eV), and by 0.7 at most. In a change of those from one species or surface to another it missed by 0.29 eV, or 23% of the changes' mean size. That met our own marks. It had no case like this one, with such a species on this sort of substrate, so these values' errors may be larger. A transition metal's own line in a compound is less sure: r²SCAN missed 6 measured shifts of Ti, Cr, Fe and Co between gases by 0.45 eV on average, or 18% (HSE06 by 0.30 eV). The scale of Hf is set in a metallic crystal, and carries over to other materials less well. On such scales r²SCAN's binding energies of gases were off from measurements by -0.1 to +0.1 eV for Sn, -1.2 to -0.3 eV for Ti, -1.1 to -0.3 eV for Cr, +0.3 to +0.4 eV for Fe and +0.2 to +0.9 eV for Co (at most 0.3%), and no other element was tested. A distance between such a line and another element's has that error too, and shifts between like compounds should be surer. On the molecules by which we chose the PAW files, r²SCAN's shifts differed on average from those of all-electron PySCF, whose whole core relaxes, by 0.04 eV for Hf (2%; 3 molecules; 0.25 eV in the final-state part alone), 0.04 eV for N (1%; 8 molecules; 0.02 eV in the final-state part alone), 0.05 eV for C (1%; 10 molecules; 0.03 eV in the final-state part alone) and 0.17 eV for Mo (3%; 4 molecules; 0.04 eV in the final-state part alone). In tests on Al, Cu or Ru, a line moved by 0.02 eV on average and 0.07 at most with the holes twice as far apart, at the same coverage (6 holes, in PBEsol); by 0.01 eV on average and 0.02 at most with a finer k-mesh (6 holes, in PBEsol); by 0.04 eV on average and 0.14 at most with a cutoff of 600 eV and exact projectors (6 holes, in r²SCAN). At the top of a tall species the holes' distance moved one by 0.11 eV. No thicker slab of a metal was tested. No shift of a surface species from a free molecule was checked against measurements, and such a one also has the error of the face's vacuum level. The lines are for this coverage, and include the field of the species in the other cells. In three PBEsol tests outside metals, a quarter of the coverage moved a line by 0.14 to 0.37 eV, or 14 to 27% of the species' change to the vacuum level. A line also depends on its structure: bonds 0.02 Å shorter moved one molecule's Hf 4f by 0.22 eV.", "substrate": {"about": "Its own lines are of a hole in a supercell of 64 atoms of the bulk crystal, at the slab's calculated lattice. The scales' crystals have lattices of their own, so even a pure metal's line can differ a little from the one that sets its scale.", "binding_energy_eV": {"Mo 3d5/2": {"r²SCAN": 227.9, "RPBE": 227.9, "PBEsol": 227.9}}, "clean_face's_work_function_eV": {"r²SCAN": 4.63, "RPBE": 4.45, "PBEsol": 4.74}, "work_function_with_the_species_in_r²SCAN_eV": 2.98}, "lines": [{"line": "Hf 4f7/2", "atom": "Hf1", "which_is": "Hf in C6H18HfN3, bonded to 3 N, and to 2 Mo of the surface", "atoms_like_it_with_itself": 1, "bond_lengths_ang": {"N": [2.05, 2.13, 2.16], "surface Mo": [2.82, 3.49]}, "height_over_the_clean_face's_outermost_heavy_atom_ang": 2.5, "binding_energy_eV": {"r²SCAN": 14.92, "RPBE": 14.86, "PBEsol": 14.77}, "shifts": [{"from": "free Hf(NMe2)4's Hf bonded to 4 N", "eV": {"r²SCAN": -0.64, "RPBE": -0.7, "PBEsol": -0.41}, "initial-state_part_in_r²SCAN_eV": 1.98, "final-state_part_in_r²SCAN_eV": -2.62}], "in_r²SCAN": {"bader_charge_without_and_with_the_hole_e": [1.86, 1.44], "species'_gain_of_bader_electrons_with_the_hole": 1.24, "correction_for_the_hole's_images_already_included_eV": 0.0}}, {"line": "N 1s", "atom": "N2", "which_is": "N in C2H6N, bonded to 2 C, and to 2 Mo of the surface", "atoms_like_it_with_itself": 1, "bond_lengths_ang": {"C": [1.47, 1.47], "surface Mo": [2.18, 2.26]}, "height_over_the_clean_face's_outermost_heavy_atom_ang": 1.9, "binding_energy_eV": {"r²SCAN": 398.47, "RPBE": 398.52, "PBEsol": 398.68}, "shifts": [{"from": "free Hf(NMe2)4's N bonded to 2 C and Hf", "eV": {"r²SCAN": 0.15, "RPBE": 0.06, "PBEsol": 0.29}, "initial-state_part_in_r²SCAN_eV": 2.54, "final-state_part_in_r²SCAN_eV": -2.39}], "in_r²SCAN": {"bader_charge_without_and_with_the_hole_e": [-1.23, -1.19], "species'_gain_of_bader_electrons_with_the_hole": 0.62, "correction_for_the_hole's_images_already_included_eV": -0.01}}, {"line": "C 1s", "atom": "C3", "which_is": "C in C2H6N, bonded to 3 H and N", "atoms_like_it_with_itself": 2, "bond_lengths_ang": {"H": [1.1, 1.1, 1.1], "N": [1.47]}, "height_over_the_clean_face's_outermost_heavy_atom_ang": 2.8, "binding_energy_eV": {"r²SCAN": 285.45, "RPBE": 285.4, "PBEsol": 285.35}, "shifts": [{"from": "free Hf(NMe2)4's C bonded to 3 H and N (the mean of 8 such atoms, at 290.92 eV in r²SCAN, which lie from 290.85 to 290.98)", "eV": {"r²SCAN": -0.83, "RPBE": -1.0, "PBEsol": -0.8}, "initial-state_part_in_r²SCAN_eV": 1.61, "final-state_part_in_r²SCAN_eV": -2.44}], "in_r²SCAN": {"bader_charge_without_and_with_the_hole_e": [0.37, -0.79], "species'_gain_of_bader_electrons_with_the_hole": 0.6, "range_of_the_like_atoms'_initial-state_shifts_from_this_one_eV": [0.0, 0.28], "correction_for_the_hole's_images_already_included_eV": -0.01}}, {"line": "N 1s", "atom": "N4", "which_is": "N in C6H18HfN3, bonded to 2 C and Hf, and to Mo of the surface", "atoms_like_it_with_itself": 2, "bond_lengths_ang": {"C": [1.47, 1.47], "Hf": [2.16], "surface Mo": [2.28]}, "height_over_the_clean_face's_outermost_heavy_atom_ang": 2.4, "binding_energy_eV": {"r²SCAN": 398.67, "RPBE": 398.7, "PBEsol": 398.83}, "shifts": [{"from": "free Hf(NMe2)4's N bonded to 2 C and Hf", "eV": {"r²SCAN": 0.34, "RPBE": 0.24, "PBEsol": 0.44}, "initial-state_part_in_r²SCAN_eV": 2.57, "final-state_part_in_r²SCAN_eV": -2.23}], "in_r²SCAN": {"bader_charge_without_and_with_the_hole_e": [-1.27, -1.22], "species'_gain_of_bader_electrons_with_the_hole": 0.68, "range_of_the_like_atoms'_initial-state_shifts_from_this_one_eV": [0.0, 0.08], "correction_for_the_hole's_images_already_included_eV": -0.01}}, {"line": "N 1s", "atom": "N5", "which_is": "N in C6H18HfN3, bonded to 2 C and Hf", "atoms_like_it_with_itself": 1, "bond_lengths_ang": {"C": [1.45, 1.45], "Hf": [2.05]}, "height_over_the_clean_face's_outermost_heavy_atom_ang": 4.1, "doubt": "With a hole in every cell the work function is under 2 eV, so the species probably draws too many electrons. In one such test, putting the holes twice as far apart cut those by 30%, and the line by 0.11 eV. The hole draws much of an electron from the slab, although it lies over 4 Å above the surface. That state may be weak in a spectrum, whose main line would then lie higher.", "binding_energy_eV": {"r²SCAN": 398.21, "RPBE": 398.21, "PBEsol": 398.34}, "shifts": [{"from": "free Hf(NMe2)4's N bonded to 2 C and Hf", "eV": {"r²SCAN": -0.12, "RPBE": -0.25, "PBEsol": -0.05}, "initial-state_part_in_r²SCAN_eV": 1.61, "final-state_part_in_r²SCAN_eV": -1.73}], "in_r²SCAN": {"bader_charge_without_and_with_the_hole_e": [-1.3, -1.19], "species'_gain_of_bader_electrons_with_the_hole": 0.78, "correction_for_the_hole's_images_already_included_eV": -0.09}}, {"line": "C 1s", "atom": "C6", "which_is": "C in C6H18HfN3, bonded to 3 H and N", "atoms_like_it_with_itself": 1, "bond_lengths_ang": {"H": [1.09, 1.1, 1.1], "N": [1.45]}, "height_over_the_clean_face's_outermost_heavy_atom_ang": 4.2, "doubt": "With a hole in every cell the work function is under 2 eV, so the species probably draws too many electrons. In one such test, putting the holes twice as far apart cut those by 30%, and the line by 0.11 eV. The hole draws much of an electron from the slab, although it lies over 4 Å above the surface. That state may be weak in a spectrum, whose main line would then lie higher.", "binding_energy_eV": {"r²SCAN": 285.89, "RPBE": 285.86, "PBEsol": 285.8}, "shifts": [{"from": "free Hf(NMe2)4's C bonded to 3 H and N (the mean of 8 such atoms, at 290.92 eV in r²SCAN, which lie from 290.85 to 290.98)", "eV": {"r²SCAN": -0.39, "RPBE": -0.54, "PBEsol": -0.35}, "initial-state_part_in_r²SCAN_eV": 1.32, "final-state_part_in_r²SCAN_eV": -1.71}], "in_r²SCAN": {"bader_charge_without_and_with_the_hole_e": [0.4, -0.75], "species'_gain_of_bader_electrons_with_the_hole": 0.69, "correction_for_the_hole's_images_already_included_eV": -0.09}}, {"line": "C 1s", "atom": "C7", "which_is": "C in C6H18HfN3, bonded to 3 H and N", "atoms_like_it_with_itself": 5, "bond_lengths_ang": {"H": [1.1, 1.1, 1.11], "N": [1.47]}, "height_over_the_clean_face's_outermost_heavy_atom_ang": 2.8, "binding_energy_eV": {"r²SCAN": 285.64, "RPBE": 285.57, "PBEsol": 285.52}, "shifts": [{"from": "free Hf(NMe2)4's C bonded to 3 H and N (the mean of 8 such atoms, at 290.92 eV in r²SCAN, which lie from 290.85 to 290.98)", "eV": {"r²SCAN": -0.64, "RPBE": -0.83, "PBEsol": -0.63}, "initial-state_part_in_r²SCAN_eV": 1.9, "final-state_part_in_r²SCAN_eV": -2.54}], "in_r²SCAN": {"bader_charge_without_and_with_the_hole_e": [0.26, -0.8], "species'_gain_of_bader_electrons_with_the_hole": 0.6, "range_of_the_like_atoms'_initial-state_shifts_from_this_one_eV": [-0.21, 0.23], "correction_for_the_hole's_images_already_included_eV": -0.01}}, {"line": "Mo 3d5/2", "atom": "Mo8", "which_is": "surface Mo bonded to 10 Mo, and to N and Hf of the species", "atoms_like_it_with_itself": 1, "bond_lengths_ang": {"Mo": "2.65 to 3.25", "species N": [2.26], "species Hf": [3.49]}, "height_over_the_clean_face's_outermost_heavy_atom_ang": 0.2, "binding_energy_eV": {"r²SCAN": 227.86, "RPBE": 227.84, "PBEsol": 227.85}, "shifts": [{"from": "the substrate's own line", "eV": {"r²SCAN": -0.04, "RPBE": -0.06, "PBEsol": -0.05}, "initial-state_part_in_r²SCAN_eV": 0.07, "final-state_part_in_r²SCAN_eV": -0.11}], "in_r²SCAN": {"bader_charge_without_and_with_the_hole_e": [0.23, -0.22], "correction_for_the_hole's_images_already_included_eV": 0.0}}, {"line": "Mo 3d5/2", "atom": "Mo9", "which_is": "surface Mo bonded to 10 Mo, and to Hf of the species", "atoms_like_it_with_itself": 1, "bond_lengths_ang": {"Mo": "2.65 to 3.19", "species Hf": [2.82]}, "height_over_the_clean_face's_outermost_heavy_atom_ang": 0.0, "binding_energy_eV": {"r²SCAN": 227.52, "RPBE": 227.53, "PBEsol": 227.53}, "shifts": [{"from": "the substrate's own line", "eV": {"r²SCAN": -0.38, "RPBE": -0.37, "PBEsol": -0.37}, "initial-state_part_in_r²SCAN_eV": -0.36, "final-state_part_in_r²SCAN_eV": -0.02}], "in_r²SCAN": {"bader_charge_without_and_with_the_hole_e": [-0.27, -0.73], "correction_for_the_hole's_images_already_included_eV": 0.0}}, {"line": "Mo 3d5/2", "atom": "Mo10", "which_is": "surface Mo bonded to 10 Mo, and to N of the species", "atoms_like_it_with_itself": 3, "bond_lengths_ang": {"Mo": "2.66 to 3.20", "species N": [2.18]}, "height_over_the_clean_face's_outermost_heavy_atom_ang": 0.1, "binding_energy_eV": {"r²SCAN": 227.74, "RPBE": 227.73, "PBEsol": 227.73}, "shifts": [{"from": "the substrate's own line", "eV": {"r²SCAN": -0.15, "RPBE": -0.17, "PBEsol": -0.16}, "initial-state_part_in_r²SCAN_eV": -0.05, "final-state_part_in_r²SCAN_eV": -0.1}], "in_r²SCAN": {"bader_charge_without_and_with_the_hole_e": [0.24, -0.2], "correction_for_the_hole's_images_already_included_eV": 0.0}}], "agreement_of_the_functionals": {"shifts_whose_sign_they_agree_on": 7, "shifts_whose_sign_they_disagree_on": 0, "other_shifts_within_0.1_eV_of_zero_in_one_or_more": 3, "their_mean_span": "0.15 eV, or 42% of the shifts' mean size"}, "clean_face's_top_atoms'_binding_energies_in_r²SCAN_eV": ["Mo bonded to 10 Mo, 0.0 Å deep: 227.71", "Mo bonded to 14 Mo, 2.1 Å deep: 228.03"], "structure": {"about": "In Å, with z along the outward normal. The atoms with lines are numbered, and the rest of the species and the slab's nearest atoms follow.", "cell_ang": [[10.891, 0.0, 0.0], [-3.63, 10.268, 0.0], [0.0, 0.0, 23.0]], "atoms": ["Hf1 0.00 0.00 0.00", "N2 3.52 -1.83 -0.58", "C3 3.80 -0.73 0.34", "N4 -1.77 1.24 -0.10", "N5 0.98 0.77 1.63", "C6 1.91 1.87 1.76", "C7 -1.47 2.60 0.37", "Mo8 2.05 -1.65 -2.29", "Mo9 1.13 0.83 -2.45", "Mo10 4.74 -1.81 -2.38", "C -3.02 0.84 0.56", "H -2.21 3.33 0.00", "H -1.50 2.64 1.47", "H -0.47 2.92 0.05", "H -2.89 0.79 1.65", "H -3.37 -0.12 0.19", "H -3.80 1.58 0.35", "C 3.58 -3.06 0.22", "H 3.03 -2.94 1.17", "H 3.10 -3.93 -0.28", "H 4.61 -3.35 0.46", "H 3.74 0.25 -0.15", "H 4.80 -0.83 0.78", "H 3.06 -0.69 1.16", "C 0.70 0.15 2.91", "H 2.12 2.30 0.78", "H 2.86 1.55 2.20", "H 1.50 2.66 2.40", "H -0.05 -0.65 2.80", "H 1.60 -0.31 3.35", "H 0.31 0.87 3.63", "C -2.13 -2.47 0.48", "N -0.85 -1.96 -0.01", "C 0.22 -2.66 0.70", "H -2.97 -2.02 -0.05", "H -2.19 -3.56 0.33", "H -2.26 -2.26 1.55", "H 1.18 -2.13 0.59", "H 0.00 -2.77 1.77", "H 0.41 -3.66 0.28", "Mo 2.94 -4.33 -2.50", "Mo -1.61 0.88 -2.35", "Mo -0.66 -1.81 -2.32", "Mo 3.85 0.85 -2.48", "Mo 7.43 -1.75 -2.48", "Mo 1.09 -6.84 -2.46", "Mo 3.84 -3.02 -4.58", "Mo 0.25 3.37 -2.47", "Mo 0.21 -0.47 -4.59", "Mo 2.05 2.11 -4.62", "Mo 5.69 -4.34 -2.47", "Mo 2.95 -0.48 -4.57", "Mo 5.68 -0.46 -4.60", "Mo 1.11 -3.01 -4.58", "Mo 0.22 -4.33 -2.46", "Mo 8.38 -4.35 -2.48", "Mo 6.56 0.81 -2.47", "Mo -0.68 2.10 -4.59", "Mo 6.57 -3.02 -4.59", "Mo 2.93 3.37 -2.46"]}, "run_times": ["the ground state of a slab in VASP, in PBEsol and then RPBE and then r²SCAN (101 atoms): 3,873 s on 16 vCPUs (Intel Xeon).", "a core hole of a slab in VASP, in PBEsol and then RPBE and then r²SCAN, 10 runs (101 atoms): 2,392 to 8,428 s each on 16 vCPUs (AMD EPYC, Intel Xeon)."]}